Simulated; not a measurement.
{"formula": "CsPuVI6", "space_group": "P312", "property": "magnetic ground state among collinear orders", "method": {"name": "r²SCAN+U+rVV10 (U = 1 eV on V)", "program": "dft", "known_error": "On oxides and halides with a U in our tests, it told rightly whether a magnet has a net moment or is an antiferromagnet in 158 of 184, missed measured ordered moments by 0.3 μB on average, and gave an order to 10 of 11 that really have none."}, "notes": ["The moments are spins alone, and a site's is that within a sphere whose radius is about 0.4 of its atom's shortest bond.", "The values with spin–orbit coupling rest on a further run, with no atom moved and the spins started along c. All the others leave it out. A small change in an actinide's spin doesn't show that the coupling matters little.", "A partly filled 5f shell has several states in r²SCAN, and a calculation can end in one that is up to 0.1 eV per atom above the lowest, with another gap and another ranking of the magnetic orders.", "The moments on plutonium are the spins alone, without the orbital moment, which opposes the spin and is usually as large or larger. The real moments on plutonium, and their order, may be quite different, or they may vanish. With five 5f electrons plutonium's real moment is about 1 μB at most, and with six it is zero, so a larger spin here doesn't mean a larger real moment.", "r²SCAN puts the filled 5f levels of plutonium too high and the empty ones too low, so the real gap may be much wider than r²SCAN's, as it was by 1.5 to 2 eV in our tests of three dioxides.", "With spin–orbit coupling a gap in r²SCAN+U+rVV10 is usually too narrow, so it needn't be nearer the real one than the gap without."], "caution": "Some of these results are doubtful; see the notes after them.", "structure": {"cell": {"a": 7.612, "c": 8.633}, "sites": [["Cs", "1a", 0, 0, 0], ["Pu", "1d", "1/3", "2/3", 0.5], ["V", "1f", "2/3", "1/3", 0.5], ["I", "6l", 0.3686, 0.0219, 0.6976]], "relaxed_in": "r²SCAN+U+rVV10 (U = 1 eV on V)", "starting_structure": "a calculated one from the Alexandria database"}, "values": {"magnetic_order": "ferromagnetic", "kind_of_order_is_decided_in_this_method": false, "net_moment_μB_per_formula_unit": 8.0, "magnetisation_T": 0.22, "site_moments_μB": {"Pu": 4.94, "V": 2.7, "I": -0.03}, "with_spin_orbit": {"sizes_of_spin_moments_μB": {"Pu": 4.77, "V": 2.7}, "net_spin_moment_μB_per_formula_unit": 7.87}, "without_it_on_the_same_k_points": {"sizes_of_spin_moments_μB": {"Pu": 4.94, "V": 2.7}, "net_spin_moment_μB_per_formula_unit": 8.0}, "list_of_orders_from_another_structure_or_filling": [{"order": "spins opposed in 1/3 of the Pu–V pairs at 4.33 Å and none of the Pu–Pu pairs at 8.83 Å", "energy_meV_per_magnetic_atom": -18.2}, {"order": "spins opposed in 1/3 of the Pu–V pairs at 4.33 Å and all of the Pu–Pu pairs at 8.83 Å", "energy_meV_per_magnetic_atom": -18.2}, {"order": "spins opposed in 2/3 of the Pu–V pairs at 4.33 Å and all of the Pu–Pu pairs at 8.83 Å", "energy_meV_per_magnetic_atom": -12.0}, {"order": "parallel spins", "energy_meV_per_magnetic_atom": 0}, {"order": "Pu opposed to V (spins opposed in all of the Pu–V pairs at 4.33 Å and none of the Pu–Pu pairs at 8.83 Å)", "energy_meV_per_magnetic_atom": 124}]}, "ground_state": {"method": "r²SCAN+U+rVV10", "program": "dft", "energy_above_hull_meV_per_atom": 62}, "notes_on_the_results": {"notes": ["By their coarse meshes of k-points, the list's energies can be several meV off.", "The runs in the list of orders had another structure, spin state or filling of the orbitals than the ground state, so their energies don't measure the coupling of its spins.", "The magnetic order is undecided, since an order that lay near or below parallel spins in rougher runs has no final run on this structure. The values are for the lowest that has one.", "This is the lowest state found from eight collinear starts. The list's distances and energies, per Pu or V atom, are from rougher runs with fewer k-points, on the structure to which parallel spins first relaxed. With the two compared states relaxed and with the full k-points, the best other state lies 4.0 meV per Pu or V atom higher. The list leaves out further states, from −12.0 up. In the list, the state at +124 is a metal.", "Parallel spins gain 29 meV per Pu or V atom by a distortion that changes the crystal's symmetry, to which an opposed order led. Much of that gain may come from another filling of the f orbitals, and not from the atoms' moves.", "A distortion to a lower symmetry strains the crystal by up to 0.3% and shifts atoms by up to 0.03 Å, which is averaged out in the structure that is given.", "Another order, which lay 12.0 meV per Pu or V atom below parallel spins in the rougher runs, has no final run on this state's structure. So their lead may be smaller."]}}